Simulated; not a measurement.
{"subject": "A step of wet etching: the Si–Si bond of Si(SiH₃)₂(OH)–SiH₃, attacked in water by H₂O₂, as an oxidant, with 3 further water molecules", "context": "The cluster is a free molecule that stands for one site of silicon, with no lattice to hold it. The etchant is met in peroxide baths. Clusters and etchants are crossed systematically, so this needn't be a workable etch, and one step's rate isn't a film's etch rate.", "cluster_smiles": "O[Si:1]([SiH3])([SiH3])[SiH3:2]", "etchant_smiles": "[OH:3][OH:4]", "numbered_atoms": "1 is the centre, 2 leaves it, and 3 or an atom like it attacks, and parts from 4. Protons on N, O, S and halogens are free to move, so the names are of the starting forms.", "total_charge": 0, "method": {"search": "A learned potential (OrbMol-v2), with a correction for the solvent that we fitted to DFT, searched at random for the complexes, intermediates and saddles, with protons passing directly or by way of the other molecules. It kept only paths on which the named etchant breaks the named bond, though a water may bind the centre too, and which leave the cluster's other bonds whole. So an attack by another of the molecules, on another bond or on a capping group may be faster. Most of that search ran on a quicker network that we taught to copy the potential, which then refined the lowest. All structures are closed shells, so no path by way of radicals, or of the solid's own electrons and holes, was searched.", "structures_and_vibrations": "B3LYP-D4 in PySCF, in a C-PCM continuum of water with SMD's radii (but at least 2 Å for metals), then converged the lowest candidates, followed each saddle downhill to both its ends by relaxations in short steps, and gave the vibrations, by differences of its forces. Its basis is def2-SVP on H to F, and def2-TZVP on heavier atoms without the main groups' f functions, with diffuse functions on N, chalcogens and halogens. Every structure, vibration and energy here is from DFT or beyond. ", "energies": "Final energies are single points by PySCF, in the def2-TZVPD basis with density fitting, in SMD's continuum of water at 25 °C, with SMD18's radii for Br and I and at least 2 Å for each metal. Elements past Kr have def2's scalar-relativistic core potentials, and there is no other relativity, no spin–orbit coupling and no counterpoise correction. The second continuum is C-PCM, with 1.2 times the van der Waals radii (1.32 Å for H, and at least 2.4 Å for metals) and no surface tensions. The values in a vacuum are on the same structures. There most ions with two or more negative charges don't bind their last electrons, which only the basis holds in. CCSD(T) is a composite estimate of its basis limit in a vacuum, with ωB97M-V's solvation energy added: Hartree–Fock in quadruple zeta, MP2's correlation extrapolated from triple and quadruple zeta (both by PySCF), and Psi4's DLPNO-CCSD(T) less its local MP2 in triple zeta, with its normal cut-offs, but for a tight one on pairs and looser ones on triples. The bases are jun-cc-pV(n+d)Z for H, B to F and Al to Cl, cc-pwCVnZ for the d block, and aug-cc-pwCVnZ less its highest diffuse shell for the heavier p block, with core potentials from Cu on. The d block's outer cores and the heavier p block's d shells are correlated, and other cores are frozen. On 14 small reactions of ours, the local approximation was 0.014 eV (0.6% of their mean size) from canonical CCSD(T) on average, and at most 0.04 eV (3%), and bound every complex a little too weakly.", "charges_and_bond_orders": "Charges, Wiberg's bond orders (both in intrinsic atomic orbitals) and frontier levels are ωB97M-V's in SMD. Atoms are numbered by their lines in that point's own structure, and angles are in degrees.", "free_energies": "A free energy adds to each method's energy the zero-point and thermal terms of a rigid rotor and harmonic oscillator, with Grimme's free-rotor entropy for soft modes, at 1 mol/L. Each state is the lowest arrangement that was found for it, with no symmetry number or entropy of conformers, so values are for one bond. Changes of conformer and of hydrogen bonds, the moves of protons away from an intermediate's centre or within the reactants' and products' complexes, and a metal's uptake of water are all taken to be fast.", "barriers_and_rates": "The barrier is the largest rise in free energy along the path, from the separate reactants, their complex, or any intermediate that is reached before that rise's top. B3LYP-D4, with estimated thermal terms, judges which minima off the path are so reached. But where such a minimum seemed deep enough to raise the barrier, and its way in lay within about 30 kJ/mol of that top, ωB97M-V at 25 °C settles it for all methods. Every method's barrier is along the path that is lowest by ωB97M-V, which needn't be its own lowest. Rates are Eyring's, with no tunnelling or recrossing. The continuum is that of pure water at 25 °C at every temperature, which is a rough stand-in for a hot or concentrated bath, and its own entropy is counted in the energy. Bringing molecules together costs a gas's entropy here, so a barrier from the separate reactants probably grows too fast with temperature, by roughly 15 kJ/mol in 100 K, and these rates give no reliable activation energy."}, "known_errors": "These calculations missed their check against measurements, in every method. On 31 measured rates of molecules in water, ωB97M-V's barriers are 13 kJ/mol (17%) off on average, which is over a hundredfold in rate. It orders 49 of 53 clearly different pairs of molecules' rates rightly, but its differences are about as far off as the measured ones are large. Against 19 etch rates of Si, Ge and their compounds, each taken as one site's barrier, it's 27 kJ/mol (30%) off, and orders only 16 of 21 clear pairs rightly, so it doesn't predict selectivities. Its 22 activation energies are 30 kJ/mol (51%) too low on average. No molecule tested an oxidation, fluoride's attack on Si, or any bond of Si or Ge but Si–O, and nothing tested HfO₂, ZrO₂, a low-k film or any III–V compound but AlN. For Si–Si and Si–H bonds, ωB97M-V's barriers are 4 kJ/mol (5%) off on average against five etch rates of silicon, in baths with no oxidant. In our oxidations by peroxides, ωB97M-V is on average 14 kJ/mol (about 12% of the barrier) above CCSD(T) at 100 highest saddles whose O–O is over 1.7 Å, by up to 49, but on average level with it at 292 shorter ones. So a barrier with a long O–O is probably too high, and its choice between two mechanisms with unlike O–O lengths is unreliable. The products' complex is the lowest oxidised form that was found, which may lie further steps beyond the last saddle. In our own tests, three new searches in place of the one, with an earlier and less thorough way of following them up, moved 102 barriers by 4 kJ/mol (6%) on average, 13 of them by over 10, and by at most 26. Converging and vibrating the structures again in a triple-zeta basis on every atom moved 21 smaller cases' barriers by 1.2 kJ/mol (1.4%) on average, and by at most 4. The forces leave out the grid's response. Adding it, on a finer grid, moved 34 structures' free energies by 0.3 kJ/mol on average (0.4% of a typical barrier), and by at most 3.", "separate_reactants": {"about": "The zero of every level is the cluster alone at 1 mol/L, and the etchant together with its waters at 1 mol/L, each in the continuum.", "cluster": {"centre": "Si2", "centre's_charge": 0.52, "centre's_neighbours": [{"atoms": "Si2–Si5", "group": "SiH₃, which leaves", "length_ang": 2.355, "bond_order": 0.95, "charge": 0.36}, {"atoms": "Si2–O1", "group": "OH", "length_ang": 1.682, "bond_order": 0.74, "charge": -0.9, "hydrogen_bonds_accepted": 0, "angle_from_the_leaving_atom": 111}, {"atoms": "Si2–Si3", "group": "SiH₃", "length_ang": 2.348, "bond_order": 0.97, "charge": 0.39, "angle_from_the_leaving_atom": 110}, {"atoms": "Si2–Si4", "group": "SiH₃", "length_ang": 2.355, "bond_order": 0.95, "charge": 0.36, "angle_from_the_leaving_atom": 109}], "highest_filled_eV": -9.275, "lowest_empty_eV": 0.667}, "etchant_with_its_waters": {"molecules": "H₂O₂ + 3 H₂O", "highest_filled_eV": -10.452}}, "mechanism": "oxidation in several steps", "lowest_path_found": [{"point": "the reactants' complex", "molecules": "Si₄H₁₀O + H₂O₂ + 3 H₂O", "free_energy_at_25_C_kJ_per_mol": {"ωB97M-V": 23.1, "PBE0-D3(BJ)": 19.2, "r²SCAN-D4": 16.7, "LC-ωPBE-D3(BJ)": 24.0, "CCSD(T)": 27.3, "ωB97M-V in C-PCM": 24.7}, "energy_without_thermal_terms_by_ωB97M-V_kJ_per_mol": -37.6, "centre": "Si2", "centre's_charge": 0.5, "centre's_neighbours": [{"atoms": "Si2–Si5", "group": "SiH₃, which leaves", "length_ang": 2.354, "bond_order": 0.96, "charge": 0.36}, {"atoms": "Si2–O1", "group": "OH", "length_ang": 1.676, "bond_order": 0.74, "charge": -0.89, "hydrogen_bonds_accepted": 1, "angle_from_the_leaving_atom": 112}, {"atoms": "Si2–Si3", "group": "SiH₃", "length_ang": 2.353, "bond_order": 0.96, "charge": 0.37, "angle_from_the_leaving_atom": 109}, {"atoms": "Si2–Si4", "group": "SiH₃", "length_ang": 2.353, "bond_order": 0.96, "charge": 0.36, "angle_from_the_leaving_atom": 109}]}, {"point": "saddle 1", "what": "Between the two ends of its descents, Si2–O7 forms and H22 moves from O7 to O10.", "unstable_mode_per_cm": "256i", "that_mode_mostly_changes": ["O7–H22", "O10–H22"], "free_energy_at_25_C_kJ_per_mol": {"ωB97M-V": 78.3, "PBE0-D3(BJ)": 74.0, "r²SCAN-D4": 63.3, "LC-ωPBE-D3(BJ)": 82.2, "CCSD(T)": 90.2, "ωB97M-V in C-PCM": 81.4}, "energy_without_thermal_terms_by_ωB97M-V_kJ_per_mol": 23.9, "note": "By ωB97M-V, with the thermal terms, it lies under a neighbouring minimum, and so is no barrier from that side.", "centre": "Si2", "centre's_charge": 0.64, "centre's_neighbours": [{"atoms": "Si2–Si5", "group": "SiH₃, which leaves", "length_ang": 2.452, "bond_order": 0.82, "charge": 0.2}, {"atoms": "Si2–O1", "group": "OH", "length_ang": 1.725, "bond_order": 0.65, "charge": -0.85, "hydrogen_bonds_accepted": 1, "angle_from_the_leaving_atom": 94}, {"atoms": "Si2–Si3", "group": "SiH₃", "length_ang": 2.351, "bond_order": 0.94, "charge": 0.34, "angle_from_the_leaving_atom": 95}, {"atoms": "Si2–Si4", "group": "SiH₃", "length_ang": 2.358, "bond_order": 0.93, "charge": 0.33, "angle_from_the_leaving_atom": 92}, {"atoms": "Si2–O7", "group": "O(O)", "length_ang": 2.004, "bond_order": 0.32, "charge": -0.49, "hydrogen_bonds_accepted": 1, "angle_from_the_leaving_atom": 174}], "other_changing_bonds": [{"atoms": "O7–H22", "length_ang": 1.317, "bond_order": 0.33}, {"atoms": "O10–H22", "length_ang": 1.123, "bond_order": 0.51}]}, {"point": "intermediate 1", "what": "an adduct", "molecules": "Si₄H₁₁O₃⁻ + H₃O⁺ + 2 H₂O", "free_energy_at_25_C_kJ_per_mol": {"ωB97M-V": 82.6, "PBE0-D3(BJ)": 78.2, "r²SCAN-D4": 67.1, "LC-ωPBE-D3(BJ)": 88.3, "CCSD(T)": 93.9, "ωB97M-V in C-PCM": 87.6}, "energy_without_thermal_terms_by_ωB97M-V_kJ_per_mol": 22.6, "centre": "Si2", "centre's_charge": 0.68, "centre's_neighbours": [{"atoms": "Si2–Si5", "group": "SiH₃, which leaves", "length_ang": 2.472, "bond_order": 0.79, "charge": 0.18}, {"atoms": "Si2–O1", "group": "OH", "length_ang": 1.73, "bond_order": 0.64, "charge": -0.85, "hydrogen_bonds_accepted": 1, "angle_from_the_leaving_atom": 93}, {"atoms": "Si2–Si3", "group": "SiH₃", "length_ang": 2.352, "bond_order": 0.93, "charge": 0.33, "angle_from_the_leaving_atom": 94}, {"atoms": "Si2–Si4", "group": "SiH₃", "length_ang": 2.362, "bond_order": 0.92, "charge": 0.32, "angle_from_the_leaving_atom": 90}, {"atoms": "Si2–O7", "group": "O(O)", "length_ang": 1.92, "bond_order": 0.38, "charge": -0.51, "hydrogen_bonds_accepted": 1, "angle_from_the_leaving_atom": 173}]}, {"point": "saddle 2", "what": "Between the two ends of its descents, Si5–O7 forms, Si2–Si5 breaks, O6–O7 breaks, H11 moves from O1 to O6, H24 moves from O8 to O9 and H26 moves from O9 to O1.", "unstable_mode_per_cm": "251i", "that_mode_mostly_changes": ["O6–O7", "Si5–O7"], "free_energy_at_25_C_kJ_per_mol": {"ωB97M-V": 103.2, "PBE0-D3(BJ)": 89.8, "r²SCAN-D4": 62.7, "LC-ωPBE-D3(BJ)": 119.0, "CCSD(T)": 109.2, "ωB97M-V in C-PCM": 110.0}, "energy_without_thermal_terms_by_ωB97M-V_kJ_per_mol": 43.2, "centre": "Si2", "centre's_charge": 0.75, "centre's_neighbours": [{"atoms": "Si2–Si5", "group": "SiH₃, which leaves", "length_ang": 2.488, "bond_order": 0.69, "charge": 0.25}, {"atoms": "Si2–O1", "group": "OH", "length_ang": 1.748, "bond_order": 0.57, "charge": -0.89, "hydrogen_bonds_accepted": 1, "angle_from_the_leaving_atom": 158}, {"atoms": "Si2–Si3", "group": "SiH₃", "length_ang": 2.351, "bond_order": 0.93, "charge": 0.31, "angle_from_the_leaving_atom": 95}, {"atoms": "Si2–Si4", "group": "SiH₃", "length_ang": 2.385, "bond_order": 0.88, "charge": 0.27, "angle_from_the_leaving_atom": 91}, {"atoms": "Si2–O7", "group": "O(O)", "length_ang": 1.777, "bond_order": 0.56, "charge": -0.55, "hydrogen_bonds_accepted": 1, "angle_from_the_leaving_atom": 71}], "other_changing_bonds": [{"atoms": "Si5–O7", "length_ang": 2.556, "bond_order": 0.13}, {"atoms": "O6–O7", "length_ang": 1.573, "bond_order": 0.86}, {"atoms": "O8–H24", "length_ang": 1.067, "bond_order": 0.58}, {"atoms": "O9–H24", "length_ang": 1.422, "bond_order": 0.25}]}, {"point": "the products' complex", "molecules": "Si₄H₁₀O₂ + 4 H₂O", "free_energy_at_25_C_kJ_per_mol": {"ωB97M-V": -497.7, "PBE0-D3(BJ)": -475.0, "r²SCAN-D4": -489.4, "LC-ωPBE-D3(BJ)": -487.6, "CCSD(T)": -500.9, "ωB97M-V in C-PCM": -500.8}, "energy_without_thermal_terms_by_ωB97M-V_kJ_per_mol": -559.6, "centre": "Si2", "centre's_charge": 1.04, "centre's_neighbours": [{"atoms": "Si2–Si5", "group": "SiH₃(O), which leaves", "length_ang": 3.15, "bond_order": 0, "charge": 1.01}, {"atoms": "Si2–O1", "group": "OH", "length_ang": 1.657, "bond_order": 0.77, "charge": -0.89, "hydrogen_bonds_accepted": 1}, {"atoms": "Si2–Si3", "group": "SiH₃", "length_ang": 2.354, "bond_order": 0.94, "charge": 0.34}, {"atoms": "Si2–Si4", "group": "SiH₃", "length_ang": 2.353, "bond_order": 0.93, "charge": 0.34}, {"atoms": "Si2–O6", "group": "O(Si)", "length_ang": 1.662, "bond_order": 0.7, "charge": -1.0, "hydrogen_bonds_accepted": 1}], "imaginary_modes_counted_as_real_per_cm": ["27i"]}], "barrier": {"at_25_C_kJ_per_mol": {"ωB97M-V": 103.2, "PBE0-D3(BJ)": 89.8, "r²SCAN-D4": 67.1, "LC-ωPBE-D3(BJ)": 119.0, "CCSD(T)": 109.2, "ωB97M-V in C-PCM": 110.0}, "range_over_the_methods_kJ_per_mol": 51.9, "that_range_as_percent_of_ωB97M-V's_barrier": 50, "by_ωB97M-V_it_runs": "from the separate reactants to saddle 2", "its_parts_by_ωB97M-V_kJ_per_mol": {"energy_in_a_vacuum": 21.2, "the_continuum": 22.1, "zero_point_energy": 0.9, "thermal_enthalpy": -4.7, "minus_T_times_entropy": 63.8}, "the_same_rise_by_the_structures'_B3LYP-D4_kJ_per_mol": 101.2}, "rates": [{"celsius": 25, "barrier_by_ωB97M-V_kJ_per_mol": 103.2, "log10_of_the_rate_per_second_with_1_mol_per_L_of_etchant": {"ωB97M-V": -5.3, "PBE0-D3(BJ)": -2.9, "r²SCAN-D4": 1.0, "LC-ωPBE-D3(BJ)": -8.1, "CCSD(T)": -6.3, "ωB97M-V in C-PCM": -6.5}, "log10_of_the_dilute_rate_constant_from_the_separate_reactants_by_ωB97M-V_L_per_mol_s": -5.3}, {"celsius": 80, "barrier_by_ωB97M-V_kJ_per_mol": 115.1, "log10_of_the_rate_per_second_with_1_mol_per_L_of_etchant": {"ωB97M-V": -4.2, "PBE0-D3(BJ)": -2.2, "r²SCAN-D4": 1.3, "LC-ωPBE-D3(BJ)": -6.5, "CCSD(T)": -5.1, "ωB97M-V in C-PCM": -5.2}}], "net_reaction": {"about": "That bond's reaction with the neutral reagent, between separate molecules in the continuum with no explicit water, each at 1 mol/L but for water, which is pure. The path's own products may differ from these, as by taking up water. Against eight measured equilibria, ωB97M-V's net reactions are 28 kJ/mol (109%) too favourable for the four in which HF replaces a borate's OH, and 6 (47%) off on average for the rest.", "smiles": "OO + O[Si]([SiH3])([SiH3])[SiH3] >> O + O[Si]([SiH3])([SiH3])O[SiH3]", "free_energy_at_25_C_kJ_per_mol": {"ωB97M-V": -517.2, "PBE0-D3(BJ)": -489.3, "r²SCAN-D4": -503.6, "LC-ωPBE-D3(BJ)": -505.8, "CCSD(T)": -525.8, "ωB97M-V in C-PCM": -519.5}, "energy_without_thermal_terms_by_ωB97M-V_kJ_per_mol": -532.8}, "other_saddles_or_held_points": {"about": "These are the structures' own B3LYP-D4 energies, with no thermal terms, above the reactants' complex. None is on the paths above.", "list": [{"between": ["the products' complex", "a side reaction's product"], "is_a_saddle": true, "energy_kJ_per_mol": 69.2, "changing_bonds_ang": ["O–Si 1.93", "Si–Si 2.47", "Si–O 2.55", "O–O 1.61"]}, {"between": ["the reactants' complex", "an intermediate with the bond whole"], "is_a_saddle": true, "energy_kJ_per_mol": 79.6, "changing_bonds_ang": ["Si–O 1.98", "O–H 1.47", "O–H 1.05", "O–H 1.23", "O–H 1.18"]}, {"between": ["the reactants' complex", "an adduct"], "is_a_saddle": true, "energy_kJ_per_mol": 89.6, "changing_bonds_ang": ["O–H 1.54", "Si–O 1.89", "O–H 1.55", "O–H 1.03", "O–H 1.22", "O–H 1.03", "O–H 1.20"]}, {"between": ["the products' complex", "an intermediate with the bond whole"], "is_a_saddle": true, "energy_kJ_per_mol": 103.5, "changing_bonds_ang": ["Si–Si 2.41", "Si–O 2.73", "Si–O 1.79", "O–O 1.63", "O–H 1.42", "O–H 1.07"]}]}, "starts_in_the_search": 8235, "series": ["Si–SiH₃, with OH or SiH₃ on the centre, in which what changes is the number of SiH₃ groups on the centre", "Si(OH)–SiH₃, with SiH₃ or GeH₃ on the centre, in which what changes is the number of GeH₃ groups on the centre", "M(OH) with three M′H₃ groups, one of which leaves, in which what changes is the elements M and M′", "Si(SiH₃)(OH)R–SiH₃, in which what changes is the group R on the centre", "Si(SiH₃)₂(OH)–SiH₃ with each etchant"], "structures_ang": {"the separate cluster": ["O 1.769 0.957 -0.796", "Si 0.400 0.199 -0.180", "Si 0.738 -2.098 -0.523", "Si 0.139 0.630 2.121", "Si -1.545 0.896 -1.312", "H 1.812 1.925 -0.749", "H 1.955 -2.570 0.191", "H -0.440 -2.839 0.001", "H 0.890 -2.403 -1.970", "H 1.317 0.153 2.893", "H -0.026 2.088 2.373", "H -1.073 -0.075 2.619", "H -1.761 2.358 -1.143", "H -2.724 0.178 -0.758", "H -1.449 0.602 -2.767"], "the reactants' complex": ["O 0.977 -0.395 -0.117", "Si -0.189 -1.474 0.419", "Si 0.745 -3.632 0.525", "Si -0.882 -0.828 2.572", "Si -2.069 -1.541 -0.996", "O -0.619 1.521 -2.554", "O 0.704 0.970 -2.409", "O 2.074 3.078 -1.529", "O -1.246 2.379 -0.081", "O 1.306 2.105 0.936", "H 0.851 0.041 -1.004", "H 1.146 -4.109 -0.827", "H 1.950 -3.645 1.398", "H -0.251 -4.584 1.085", "H -1.778 -1.874 3.136", "H -1.627 0.459 2.529", "H 0.284 -0.664 3.481", "H -1.673 -1.772 -2.410", "H -2.929 -2.673 -0.556", "H -2.869 -0.291 -0.922", "H 1.270 1.771 -2.196", "H -0.873 1.779 -1.620", "H 1.941 2.847 -0.579", "H 3.032 3.049 -1.669", "H 1.655 2.202 1.835", "H -1.853 1.799 0.404", "H 1.320 1.141 0.729", "H -0.400 2.343 0.421"], "saddle 1": ["O -1.119 -0.404 -1.459", "Si 0.369 -0.847 -0.707", "Si 2.275 -1.214 -2.032", "Si 0.738 -0.655 1.614", "Si -0.231 -3.215 -0.499", "O 0.454 1.658 -2.124", "O 0.675 1.131 -0.787", "O -2.854 1.066 0.104", "O -0.098 2.978 2.982", "O -0.792 2.622 0.465", "H -1.594 -1.119 -1.908", "H 1.887 -1.753 -3.368", "H 3.111 -2.262 -1.379", "H 3.146 -0.029 -2.268", "H 1.503 -1.859 2.046", "H 1.480 0.546 2.092", "H -0.568 -0.682 2.333", "H 0.931 -4.088 -0.149", "H -1.256 -3.484 0.560", "H -0.812 -3.805 -1.749", "H -0.382 1.203 -2.365", "H -0.071 1.940 -0.063", "H -3.103 0.540 0.880", "H -2.322 0.456 -0.463", "H 0.083 3.908 3.193", "H 0.730 2.511 3.182", "H -0.518 2.751 1.424", "H -1.662 2.107 0.445"], "intermediate 1": ["O -1.114 -0.394 -1.462", "Si 0.396 -0.795 -0.718", "Si 2.268 -1.264 -2.062", "Si 0.822 -0.643 1.600", "Si -0.228 -3.173 -0.460", "O 0.471 1.657 -2.119", "O 0.696 1.100 -0.787", "O -2.834 1.146 0.019", "O -0.199 2.888 3.006", "O -0.799 2.648 0.483", "H -1.585 -1.126 -1.887", "H 1.864 -1.931 -3.335", "H 3.140 -2.235 -1.340", "H 3.118 -0.097 -2.431", "H 1.606 -1.849 1.990", "H 1.559 0.552 2.105", "H -0.466 -0.701 2.349", "H 0.937 -4.080 -0.217", "H -1.167 -3.444 0.677", "H -0.924 -3.747 -1.660", "H -0.380 1.231 -2.356", "H -0.103 2.010 0.004", "H -3.139 0.637 0.787", "H -2.300 0.510 -0.521", "H -0.035 3.810 3.262", "H 0.629 2.420 3.205", "H -0.557 2.739 1.464", "H -1.679 2.132 0.405"], "saddle 2": ["O 0.178 -0.149 1.789", "Si 0.166 0.908 0.397", "Si 0.727 3.031 1.236", "Si -2.212 0.850 0.225", "Si 0.362 1.563 -1.995", "O 2.545 -0.653 0.708", "O 1.612 0.133 -0.285", "O -1.166 -2.863 -0.836", "O -1.269 -2.358 1.599", "O 1.102 -2.163 -1.664", "H 1.083 -0.487 1.942", "H 0.290 3.260 2.645", "H 0.112 4.111 0.412", "H 2.203 3.257 1.208", "H -2.949 0.524 1.483", "H -2.725 2.171 -0.240", "H -2.672 -0.147 -0.791", "H -0.773 2.484 -2.323", "H 1.595 2.322 -2.369", "H 0.249 0.451 -2.987", "H 3.262 -0.001 0.805", "H 1.329 -1.314 -1.204", "H -1.827 -2.294 -1.270", "H -1.212 -2.665 0.212", "H -0.861 -3.061 2.130", "H -0.707 -1.537 1.741", "H 1.774 -2.802 -1.379", "H -0.218 -2.573 -1.189"], "the products' complex": ["O -0.551 0.764 -1.275", "Si -0.187 1.309 0.247", "Si 1.333 3.084 -0.038", "Si -2.150 1.845 1.428", "Si 2.001 -0.499 1.613", "O 0.539 0.086 1.107", "O 0.777 -3.198 -0.965", "O 1.355 -0.925 -2.389", "O -2.549 -0.976 -1.332", "O -1.268 -2.350 0.642", "H 0.685 -0.276 -2.074", "H 2.580 2.592 -0.683", "H 0.734 4.144 -0.891", "H 1.685 3.674 1.281", "H -2.977 0.627 1.638", "H -2.957 2.849 0.685", "H -1.798 2.413 2.758", "H 2.716 0.554 2.374", "H 2.822 -0.904 0.449", "H 1.739 -1.668 2.481", "H -2.202 -1.533 -0.588", "H 1.025 -2.400 -1.496", "H 1.195 -1.012 -3.341", "H 1.577 -3.430 -0.470", "H -1.344 0.155 -1.358", "H -3.391 -0.615 -1.014", "H -0.523 -2.703 0.092", "H -0.865 -1.605 1.119"]}, "run_times": ["search by a learned potential (OrbMol-v2) plus a model of solvation (28 atoms): 916 s on 32 vCPUs (AMD EPYC).", "convergence of saddles, with the descents to their ends, by B3LYP-D4 in C-PCM water, in PySCF, 7 runs (28 atoms): 487 to 1,945 s each on 8 vCPUs (AMD EPYC, Intel Xeon).", "relaxation of the lowest candidates by B3LYP-D4 in C-PCM water, in PySCF, 4 runs (28 atoms): 65 to 662 s each on 8 vCPUs (AMD EPYC).", "vibrations by B3LYP-D4 in C-PCM water, in PySCF, 5 runs (28 atoms): 488 to 622 s each on 32 vCPUs (AMD EPYC, Intel Xeon).", "search by a learned potential (OrbMol-v2) plus a model of solvation, 3 runs (13 to 16 atoms): 21 to 137 s each on 16 vCPUs (AMD EPYC).", "relaxation of the lowest candidates by B3LYP-D4 in C-PCM water, in PySCF, 5 runs (3 to 16 atoms): 17 to 224 s each on 4 vCPUs (AMD EPYC).", "vibrations by B3LYP-D4 in C-PCM water, in PySCF, 2 runs (15 to 16 atoms): 125 to 168 s each on 16 vCPUs (AMD EPYC, Intel Xeon).", "vibrations by B3LYP-D4 in C-PCM water, in PySCF, 3 runs (3 to 13 atoms): 7 to 184 s each on 4 vCPUs (AMD EPYC, Intel Xeon).", "search by a learned potential (OrbMol-v2) plus a model of solvation, 2 runs (3 to 4 atoms): 10 to 60 s each on 4 vCPUs (AMD EPYC).", "def2-TZVPD single points in PySCF, in four functionals in SMD water, and in ωB97M-V also in C-PCM and a vacuum, 10 runs (3 to 28 atoms): 18 to 1,061 s each on 4 vCPUs (AMD EPYC, Intel Xeon)."]}